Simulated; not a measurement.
{"formula": "Hf2Au", "space_group": "I4/mmm", "property": "relaxed structure and ground state", "method": {"name": "optB86b-vdW", "program": "VASP 6.6.1", "in_general": "The crystal is relaxed with density functional theory in VASP, a plane-wave PAW code, using optB86b-vdW, a nonlocal van der Waals functional, with spin. DFT starts from a learned potential's guess (PET-MAD or PET-OMat) where that lies near the starting structure, and from the starting structure too where the guess goes far. A few collinear magnetic orders are tried wherever a moment survives, and the relaxation keeps the starting symmetry unless such an order lowers it. All this is at 0 K, for perfectly ordered crystals, without zero-point energy, spin–orbit coupling or a Hubbard U. VASP gives the energies, forces and stresses, and our own optimiser moves the atoms and the cell, with the stress corrected for the finite cutoff."}, "structure": {"cell": {"a": 3.224, "c": 11.586}, "sites": [["Hf", "4e", 0, 0, 0.3377], ["Au", "2a", 0, 0, 0]], "relaxed_in": "optB86b-vdW", "starting_structure": "a measured one from the Crystallography Open Database", "before_relaxation": {"space_group": "I4/mmm", "cell": {"a": 3.231, "c": 11.606}, "sites": [["Hf", "4e", 0, 0, 0.34], ["Au", "2a", 0, 0, 0]]}}, "values": {"volume_Å3_per_atom": 20.07, "density_g_per_cm3": 15.28, "formation_energy_eV_per_atom": -0.455, "band_gap_eV": 0.0, "magnetic_order": "none"}, "measured": ["Measured at an unlisted temperature: a = 3.231 Å and c = 11.606 Å (Transactions of the Metallurgical Society of AIME 224, 195, 1962; COD 1510176). The relaxed volume is 0.6% smaller. In the measured cell, the relaxed fractional coordinates put every atom within 0.03 Å of its measured place."], "notes_on_the_results": {"notes": ["Relaxed Hf₂Au: space group I4/mmm, 3 atoms in the primitive cell, 20.07 Å³ per atom, 15.28 g/cm³", "Neighbours: Hf has 4 Au at 2.96 Å and 9 Hf (4 at 3.05, 4 at 3.22 and 1 at 3.76 Å). Au has 8 Hf at 2.96 Å and 4 Au at 3.22 Å [cuboctahedron].", "Formation energy: −0.455 eV per atom, from hcp Hf (space group P6_3/mmc) and fcc Au (space group Fm-3m).", "Magnetism: no moments. No lower state came from starting with parallel spins.", "Band gap (optB86b-vdW): none, so it is a metal. The density of states at the Fermi level, averaged over about 0.1 eV, is 0.38 per eV per atom."]}, "run_times": {"this_calculation": ["VASP, optB86b-vdW single point, 3 runs (3 atoms, light settings): from 22 s (72 k-points, spin-polarised) to 32 s (400 k-points, spin-polarised) on 16 vCPUs, summing to 76 s.", "The learned potential PET-OMat, finite-difference Hessian to precondition DFT's relaxation, 2 runs (3 atoms): 9 to 10 s each on 4 vCPUs (Intel Xeon).", "VASP, optB86b-vdW relaxation, 2 runs (3 atoms, 3 steps): 59 s (400 k-points) and 2.0 min (1,728 k-points) on 16 vCPUs (Intel Xeon).", "VASP, optB86b-vdW single point with band energies (3 atoms, 800 k-points, bands at 172 k-points): 50 s on 16 vCPUs (AMD EPYC).", "Together these used 83 vCPU-minutes."]}}